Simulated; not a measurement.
{"formula": "Rh2Ir3Cu", "space_group": "C2/c", "property": "orbital make-up of the electronic states", "method": {"name": "r²SCAN, with Löwdin's projections of the states", "program": "our DFT code", "known_error": "In our tests on 61 crystals, our DFT code and VASP agreed within 0.05 eV on a centre and 1 point on a share nine times in ten, but another choice of orbitals often changes a share by 10 to 60% of itself, and typically moves a centre by 0.1 eV, or by 0.3 for an early metal's d and 0.7 for a metal's p."}, "notes": ["Our DFT code projects the states on free atoms' orbitals, made orthogonal by Löwdin's method, and our own script averages over energy, so counts and shares are approximate.", "A shell's centre is the mean energy of the middle 80% of its filled states, over all its element's atoms, and its marks are the means around their 10% and 90% points. Its count includes its share of the bonds, so a formally empty shell has one too.", "Energies are from the Fermi level, and states are counted down to −12 eV. A shell may have gaps between its marks, so its centre is a mean and needn't be a level. Weight in a distant band can pull a mark far out, and the centre too.", "Densities of states are of both spins, and are converged to about 5%, except beside narrow peaks and in dips. Those at the Fermi level are averaged over about 0.1 eV, so beside a steep edge they take in its tail.", "The rest of the states lies in shells that aren't named, such as most elements' outer s, or in no orbital, as between the atoms. Most metals' empty p shells aren't projected on, so their neighbours' counts and shares take in part of that weight.", "These states are calculated without spin–orbit coupling, which would split Ir 5d."], "structure": {"cell": {"a": 13.178, "b": 5.372, "c": 4.655, "beta": 90.14}, "sites": [["Rh", "8f", 0.1666, 0.1261, 0.0831], ["Ir", "4e", 0, 0.3917, 0.25], ["Ir", "8f", 0.1658, 0.375, 0.5777], ["Cu", "4e", 0, 0.8898, 0.25]], "relaxed_in": "r²SCAN", "starting_structure": "a calculated one from the Alexandria database"}, "values": {"filled_shells": {"Rh 4d": {"electrons_per_atom": 8.2, "centre_eV": -3.13, "lower_mark_eV": -5.9, "upper_mark_eV": -0.7}, "Ir 5d": {"electrons_per_atom": 7.8, "centre_eV": -3.72, "lower_mark_eV": -6.4, "upper_mark_eV": -0.8}, "Cu 3d": {"electrons_per_atom": 9.7, "centre_eV": -2.78, "lower_mark_eV": -4.4, "upper_mark_eV": -1.3}}, "states_at_the_fermi_level_per_eV_per_atom": 1.16, "mean_states_per_eV_per_atom_in_ranges_from_the_fermi_level": {"−1.5 to 0 eV": 1.12, "−0.3 to 0 eV": 1.08, "0 to 0.3 eV": 1.07, "0 to 1.5 eV": 0.87}, "shares_at_the_fermi_level_percent": {"Ir 5d": 48, "Rh 4d": 40, "Cu 3d": 7, "the rest": 6}, "states_at_the_fermi_level_per_eV_per_atom_of_its_element": {"Rh 4d": 1.38, "Ir 5d": 1.11, "Cu 3d": 0.46}}, "ground_state": {"method": "r²SCAN", "program": "our DFT code", "energy_above_hull_meV_per_atom": 59, "magnetic_order": "none"}, "notes_on_the_results": {"notes": ["Within 1.5 eV of the Fermi level the density of states, per eV and atom and averaged over about 0.1 eV, is highest (1.27) at −1.05 eV. Within 1.5 eV of the Fermi level it is lowest (0.38) at the upper end of that range."]}, "run_times": {"this_property": ["Our DFT code, r²SCAN single point with density of states (12 atoms, 392 k-points, 2,366-point k-mesh for the density of states): 60 s on 16 vCPUs (AMD EPYC)."]}}